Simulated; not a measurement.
{"material": "RhGe on GaAs(001)", "family": "semiconductors under one contact", "design": {"semiconductor": "GaAs", "face": "(001)", "contact": "RhGe"}, "name": "RhGe on GaAs(001)", "semiconductor": "GaAs", "semiconductor_face": "(001)", "contact": "RhGe", "contact_structure": "MnP type", "contact_space_group": "Pnma", "spin": "none, so any magnetic order is left out", "terminating_element": null, "segregated_element": null, "method": "Periodic cells of alternating semiconductor and contact, each with two interfaces and its own orientation of the contact, which takes the strain. The learned potential PET-MAD chose each cell's endings and arrangement. Our DFT code then relaxed all but the semiconductor's middle in r²SCAN (PAW, 480 eV). A barrier joins r²SCAN's Fermi level to the bulk's HSE06 band edges through the electrostatic potential in that middle, with spin–orbit coupling in the valence edge. It and the interface energy are means of the cell's two interfaces. The interface energy is against the bulk semiconductor and the strained contact, whose strain energy is the learned potential's, at the chemical potentials given, which are in the middle of any range that is left free, and against the pure element for any added atoms. That with no reservoir has each cell at the potentials that favour it least, of those that the two crystals allow. A relaxation has settled once its forces are under 0.12 eV/Å and the next step promises under 0.03 eV, or once they are under 0.35 eV/Å and two steps have gained under 0.03 eV.", "check_against_measurements": {"summary": "The calculated electron barriers were compared with 84 published values, for cleanly laid metals and a few silicides on 16 semiconductors, and their difference between two semiconductors under one contact was 0.42 eV off (root mean square), or 0.38 eV without two partly finished cases. Diamond, SiC, GaN and ZnO were then set aside, as their barriers had been 0.6 to 1.2 eV off in separate checks of changing the contact, and on the other eleven it was 0.30 eV off, against 0.58 eV for predicting none, with barriers that were 0.16 eV too low on average, and nearly 0.4 eV on ZnS, ZnTe and CdTe. The difference between two contacts on one III–V crystal was worse than predicting none, and so was that between two nitrides or other such compounds on Si or Ge. On Ge, counting a later comparison, six of the seven contacts that were calculated under 0.35 eV measure 0.49 to 0.60. The ordered alloys, InAs, GaSb, AlSb, AlP, BP, BAs, BeTe, CdSe, the polar faces of CdS, compound contacts on any of these but Si and Ge, hole barriers, interface energies and the effect of changing the face are unchecked.", "properties": {"electron barrier": {"bar": "missed, with an error in a change of 0.42 eV, against a bar of 0.40 and 1.50 for predicting no change, once two partly finished cases are counted", "least_change_taken_as_resolved": "0.45 eV"}}, "failed": {"a barrier's change between two contacts on one III–V crystal": "an error in a change of 0.22 eV, against a bar of 0.40 and 0.17 for predicting no change", "a barrier's change between two nitrides or other such compounds on Si or Ge": "an error in a change of 0.36 eV, against a bar of 0.40 and 0.26 for predicting no change"}}, "notes": ["arsenic's chemical potential is against its layers as r²SCAN relaxed them, which lie much further apart than in grey arsenic", "every interface is clean and at 0 K; the search lets the outer 3 to 4 Å of each crystal mix, which for a reactive metal can take up most or all of the contact, as that may be only 11 Å thick", "the search is short and can miss the lowest arrangement, and the barriers have no image lowering or band bending", "the k-mesh is shifted to leave out the zone's centre, so states at a band's very edge aren't sampled; a negative barrier means that the Fermi level lies in the band, and its size is rough", "VASP supplied the band edges' small steps from the k-mesh to the true extrema, and the spin–orbit shift"], "caution": "Some of these results are doubtful; see the notes after them.", "electron_barrier_eV": 0.73, "hole_barrier_eV": 0.5, "hse06_band_gap_eV": 1.23, "interface_energy_J_per_m2": 1.07, "interface_energy_with_no_reservoir_J_per_m2": 1.64, "values_are": "means over the cells", "cells_without_a_result": 0, "barrier_standard_error_eV": 0.07, "barrier_standard_error_is": "from the 0.14 eV by which such a contact's cells usually scatter", "chemical_potentials_against_the_elements_eV": {"Ga": -0.45, "As": -0.45, "Rh": -0.56, "Ge": -0.56}, "cells": [{"contact_face": "(001)", "contact_strains_percent": [2.4, 0.2], "area_angstrom2": 96.5, "formula": "As46Ga51Ge40Rh50", "electron_barrier_eV": 0.85, "hole_barrier_eV": 0.38, "interface_energy_J_per_m2": 1.09, "rough_electron_barriers_at_the_semiconductors_upper_and_lower_faces_from_the_field_in_its_middle_eV": [0.92, 0.77], "k_mesh": [6, 2, 1], "largest_force_eV_per_angstrom": 0.042, "relaxation_settled": true, "thickest_mixed_layer_angstrom": 0.0, "contact_atoms": 90, "contact_atoms_over_3.6_angstrom_from_the_semiconductors": 52, "structure_from_the_learned_potential": {"lattice_angstrom": [[4.01, 4.01, 0.0], [-12.029, 12.029, 0.0], [3.737, -4.407, 36.617]], "species": ["Rh", "Rh", "Rh", "Rh", "Rh", "Ge", "Ge", "Ge", "Ge", "Ge", "Ge", "Ge", "Ge", "Ge", "Ge", "Rh", "Rh", "Rh", "Rh", "Rh", "Rh", "Rh", "Rh", "Rh", "Rh", "Ga", "Ga", "Ga", "Ga", "Ga", "Ga", "Ga", "Ga", "As", "As", "As", "As", "As", "As", "Ga", "Ga", "Ga", "Ga", "Ga", "Ga", "As", "As", "As", "As", "As", "As", "Ga", "Ga", "Ga", "Ga", "Ga", "Ga", "As", "As", "As", "As", "As", "As", "Ga", "Ga", "Ga", "Ga", "Ga", "Ga", "As", "As", "As", "As", "As", "As", "Ga", "Ga", "Ga", "Ga", "Ga", "Ga", "As", "As", "As", "As", "As", "As", "Ga", "Ga", "Ga", "Ga", "Ga", "Ga", "As", "As", "As", "As", "As", "As", "Ga", "Ga", "Ga", "Ga", "Ga", "Ga", "As", "As", "As", "As", "As", "As", "Ga", "Ga", "Ga", "Ga", "As", "Ga", "Ga", "As", "As", "As", "Ga", "Rh", "Rh", "Rh", "Rh", "Rh", "Rh", "Rh", "Rh", "Rh", "Rh", "Ge", "Ge", "Ge", "Ge", "Ge", "Ge", "Ge", "Ge", "Ge", "Ge", "Rh", "Rh", "Rh", "Rh", "Rh", "Rh", "Rh", "Rh", "Rh", "Rh", "Ge", "Ge", "Ge", "Ge", "Ge", "Ge", "Ge", "Ge", "Ge", "Ge", "Rh", "Rh", "Rh", "Rh", "Rh", "Rh", "Rh", "Rh", "Rh", "Rh", "Ge", "Ge", "Ge", "Ge", "Ge", "Ge", "Ge", "Ge", "Ge", "Ge", "Rh", "Rh", "Rh", "Rh", "Rh"], "cartesian_positions_angstrom": [[-6.332, 8.02, -14.702], [-11.256, 12.955, -14.567], [-3.988, 5.639, -14.614], [-1.559, 3.237, -14.431], [-8.727, 10.403, -14.552], [-8.841, 12.854, -13.838], [-1.592, 5.651, -13.684], [-6.282, 10.44, -13.761], [-3.993, 8.003, -13.782], [0.869, 3.341, -13.527], [-1.276, 8.401, -12.954], [-3.601, 10.816, -13.032], [-8.514, 15.749, -12.803], [1.428, 6.132, -12.499], [-5.846, 13.255, -12.698], [-7.353, 9.046, -12.065], [-2.992, 4.577, -11.963], [-0.185, 1.934, -11.908], [-10.132, 11.716, -12.042], [-5.215, 6.806, -11.985], [-8.058, 13.711, -11.602], [-0.763, 6.42, -11.502], [-3.268, 8.892, -11.52], [-5.417, 11.202, -11.304], [1.62, 4.049, -11.135], [-7.882, 11.264, -11.252], [-0.907, 3.973, -10.706], [-3.058, 6.588, -10.549], [-5.496, 8.952, -10.396], [-10.262, 13.69, -10.389], [-0.978, 8.811, -10.323], [-3.156, 10.988, -10.23], [-10.456, 10.421, -9.839], [-5.995, 12.206, -8.848], [1.983, 4.67, -8.694], [-1.966, 7.566, -8.477], [-1.909, 3.229, -8.49], [-10.102, 12.305, -8.368], [-6.071, 7.957, -8.272], [-7.954, 12.093, -7.205], [0.067, 3.965, -7.157], [-3.891, 3.801, -7.079], [-4.17, 12.166, -7.117], [3.885, 4.13, -7.086], [-3.954, 7.983, -7.038], [-8.034, 10.118, -5.682], [-8.023, 14.08, -5.725], [-3.982, 5.913, -5.709], [-4.03, 10.07, -5.71], [0.024, 2.047, -5.619], [-0.012, 5.898, -5.622], [-6.015, 6.015, -4.253], [-6.015, 10.024, -4.253], [-2.005, 2.005, -4.253], [-2.005, 6.015, -4.253], [-10.024, 10.024, -4.253], [-10.024, 14.034, -4.253], [-6.015, 8.019, -2.835], [-6.015, 12.029, -2.835], [-2.005, 4.01, -2.835], [-2.005, 8.019, -2.835], [-10.024, 12.029, -2.835], [2.005, 4.01, -2.835], [-4.01, 4.01, -1.418], [-4.01, 8.019, -1.418], [0.0, 0.0, -1.418], [0.0, 4.01, -1.418], [-8.019, 8.019, -1.418], [-8.019, 12.029, -1.418], [-4.01, 6.015, 0.0], [-4.01, 10.024, 0.0], [0.0, 2.005, 0.0], [0.0, 6.015, 0.0], [-8.019, 10.024, 0.0], [-8.019, 14.034, 0.0], [-2.005, 2.005, 1.418], [-2.005, 6.015, 1.418], [-10.024, 10.024, 1.418], [2.005, 2.005, 1.418], [-6.015, 6.015, 1.418], [-6.015, 10.024, 1.418], [-2.005, 4.01, 2.835], [-2.005, 8.019, 2.835], [-10.024, 12.029, 2.835], [2.005, 4.01, 2.835], [-6.015, 8.019, 2.835], [-6.015, 12.029, 2.835], [0.0, 0.0, 4.253], [0.0, 4.01, 4.253], [-8.019, 8.019, 4.253], [-8.019, 12.029, 4.253], [-4.01, 4.01, 4.253], [-4.01, 8.019, 4.253], [0.058, 1.966, 5.706], [0.086, 6.012, 5.629], [-8.133, 10.036, 5.682], [-8.093, 14.051, 5.691], [-3.998, 6.022, 5.697], [-3.974, 10.024, 5.634], [-6.03, 10.079, 6.917], [-1.895, 6.055, 7.002], [-6.031, 6.036, 7.134], [2.064, 5.881, 7.103], [-10.192, 10.161, 7.197], [-10.014, 13.959, 7.272], [-1.81, 3.977, 8.33], [-6.229, 12.004, 8.333], [-6.109, 8.152, 8.434], [-1.994, 7.99, 8.521], [1.956, 3.953, 8.658], [-10.184, 12.048, 8.862], [-3.829, 4.172, 9.536], [-8.225, 8.578, 9.538], [-8.072, 11.417, 9.984], [-0.106, 3.794, 10.087], [-3.16, 6.529, 10.452], [-4.981, 8.122, 10.577], [2.836, 4.152, 10.981], [-7.107, 13.661, 10.955], [0.134, 6.307, 11.244], [-4.867, 11.028, 11.344], [-2.076, 9.124, 11.796], [-10.81, 11.921, 11.646], [-8.718, 9.675, 11.803], [-1.478, 2.49, 11.925], [-3.728, 4.623, 12.101], [-6.66, 7.424, 12.262], [0.75, 4.277, 12.457], [-1.917, 6.791, 12.566], [-6.802, 11.846, 12.523], [-8.965, 14.076, 12.42], [-4.355, 9.173, 12.777], [0.642, 1.888, 13.15], [-4.373, 6.751, 13.447], [-6.812, 9.482, 13.47], [-1.672, 4.39, 13.405], [-9.119, 11.671, 13.372], [-7.783, 15.287, 14.067], [-5.475, 12.963, 14.231], [1.85, 5.582, 14.229], [-0.627, 8.002, 14.414], [-3.148, 10.443, 14.557], [-3.061, 7.994, 15.179], [1.86, 3.136, 15.017], [-5.58, 10.609, 15.197], [-0.561, 5.608, 15.127], [-7.877, 12.914, 15.103], [-5.069, 6.028, 15.754], [-7.558, 8.568, 15.752], [-9.914, 10.933, 15.658], [-0.136, 1.146, 15.562], [-2.547, 3.563, 15.683], [-5.084, 8.524, 16.559], [-7.529, 10.975, 16.629], [-9.826, 13.294, 16.589], [-0.11, 3.576, 16.472], [-2.584, 5.999, 16.543], [-2.311, 8.827, 17.509], [-4.704, 11.308, 17.547], [-7.103, 13.666, 17.409], [2.622, 3.958, 17.34], [0.198, 6.397, 17.472], [-6.272, 7.275, 18.331], [-8.771, 9.755, 18.338], [-11.035, 12.023, 18.304], [-1.342, 2.32, 18.198], [-3.873, 4.835, 18.272], [-4.286, 9.298, 18.923], [-6.74, 11.735, 18.926], [-9.049, 14.053, 18.902], [0.645, 4.339, 18.801], [-1.836, 6.805, 18.856], [-4.257, 6.845, 19.724], [-6.728, 9.279, 19.734], [-9.099, 11.691, 19.857], [0.558, 1.963, 19.717], [-1.823, 4.347, 19.587], [-3.04, 10.504, 20.707], [-5.481, 12.95, 20.651], [-7.792, 15.245, 20.662], [1.821, 5.624, 20.52], [-0.622, 8.06, 20.577], [-3.03, 8.043, 21.503], [-5.52, 10.55, 21.515], [-7.86, 12.876, 21.596], [1.777, 3.216, 21.43], [-0.588, 5.582, 21.361]]}, "structure_relaxed_in_r2scan": {"lattice_angstrom": [[4.01, 4.01, 0.0], [-12.029, 12.029, 0.0], [3.694, -4.41, 36.582]], "species": ["Rh", "Rh", "Rh", "Rh", "Rh", "Ge", "Ge", "Ge", "Ge", "Ge", "Ge", "Ge", "Ge", "Ge", "Ge", "Rh", "Rh", "Rh", "Rh", "Rh", "Rh", "Rh", "Rh", "Rh", "Rh", "Ga", "Ga", "Ga", "Ga", "Ga", "Ga", "Ga", "Ga", "As", "As", "As", "As", "As", "As", "Ga", "Ga", "Ga", "Ga", "Ga", "Ga", "As", "As", "As", "As", "As", "As", "Ga", "Ga", "Ga", "Ga", "Ga", "Ga", "As", "As", "As", "As", "As", "As", "Ga", "Ga", "Ga", "Ga", "Ga", "Ga", "As", "As", "As", "As", "As", "As", "Ga", "Ga", "Ga", "Ga", "Ga", "Ga", "As", "As", "As", "As", "As", "As", "Ga", "Ga", "Ga", "Ga", "Ga", "Ga", "As", "As", "As", "As", "As", "As", "Ga", "Ga", "Ga", "Ga", "Ga", "Ga", "As", "As", "As", "As", "As", "As", "Ga", "Ga", "Ga", "Ga", "As", "Ga", "Ga", "As", "As", "As", "Ga", "Rh", "Rh", "Rh", "Rh", "Rh", "Rh", "Rh", "Rh", "Rh", "Rh", "Ge", "Ge", "Ge", "Ge", "Ge", "Ge", "Ge", "Ge", "Ge", "Ge", "Rh", "Rh", "Rh", "Rh", "Rh", "Rh", "Rh", "Rh", "Rh", "Rh", "Ge", "Ge", "Ge", "Ge", "Ge", "Ge", "Ge", "Ge", "Ge", "Ge", "Rh", "Rh", "Rh", "Rh", "Rh", "Rh", "Rh", "Rh", "Rh", "Rh", "Ge", "Ge", "Ge", "Ge", "Ge", "Ge", "Ge", "Ge", "Ge", "Ge", "Rh", "Rh", "Rh", "Rh", "Rh"], "cartesian_positions_angstrom": [[-6.319, 8.056, -14.658], [-11.201, 12.945, -14.57], [-3.945, 5.626, -14.593], [-1.48, 3.241, -14.465], [-8.672, 10.394, -14.498], [-8.84, 12.801, -13.816], [-1.572, 5.633, -13.7], [-6.25, 10.459, -13.727], [-3.958, 7.997, -13.791], [0.931, 3.323, -13.562], [-1.268, 8.406, -12.939], [-3.58, 10.83, -13.0], [-8.466, 15.75, -12.815], [1.456, 6.104, -12.59], [-5.829, 13.222, -12.671], [-7.331, 9.065, -12.019], [-2.938, 4.51, -11.94], [-0.166, 1.931, -11.946], [-10.097, 11.707, -11.977], [-5.217, 6.81, -11.964], [-8.056, 13.731, -11.601], [-0.71, 6.374, -11.542], [-3.277, 8.886, -11.494], [-5.358, 11.192, -11.272], [1.644, 4.049, -11.129], [-7.827, 11.274, -11.151], [-0.843, 3.954, -10.676], [-3.023, 6.562, -10.599], [-5.475, 8.983, -10.322], [-10.25, 13.714, -10.378], [-0.958, 8.778, -10.371], [-3.125, 10.993, -10.208], [-10.42, 10.408, -9.824], [-6.007, 12.196, -8.821], [1.965, 4.693, -8.679], [-1.983, 7.582, -8.499], [-1.912, 3.232, -8.472], [-10.126, 12.332, -8.35], [-6.085, 7.958, -8.234], [-7.956, 12.107, -7.206], [0.058, 3.99, -7.136], [-3.904, 3.835, -7.095], [-4.185, 12.168, -7.083], [3.859, 4.132, -7.072], [-3.951, 7.992, -7.033], [-8.042, 10.135, -5.678], [-8.028, 14.088, -5.716], [-3.983, 5.924, -5.707], [-4.036, 10.071, -5.701], [0.023, 2.056, -5.614], [-0.019, 5.928, -5.624], [-6.015, 6.015, -4.253], [-6.015, 10.024, -4.253], [-2.005, 2.005, -4.253], [-2.005, 6.015, -4.253], [-10.024, 10.024, -4.253], [-10.024, 14.034, -4.253], [-6.015, 8.019, -2.835], [-6.015, 12.029, -2.835], [-2.005, 4.01, -2.835], [-2.005, 8.019, -2.835], [-10.024, 12.029, -2.835], [2.005, 4.01, -2.835], [-4.01, 4.01, -1.418], [-4.01, 8.019, -1.418], [0.0, 0.0, -1.418], [0.0, 4.01, -1.418], [-8.019, 8.019, -1.418], [-8.019, 12.029, -1.418], [-4.01, 6.015, 0.0], [-4.01, 10.024, 0.0], [0.0, 2.005, 0.0], [0.0, 6.015, 0.0], [-8.019, 10.024, 0.0], [-8.019, 14.034, 0.0], [-2.005, 2.005, 1.418], [-2.005, 6.015, 1.418], [-10.024, 10.024, 1.418], [2.005, 2.005, 1.418], [-6.015, 6.015, 1.418], [-6.015, 10.024, 1.418], [-2.005, 4.01, 2.835], [-2.005, 8.019, 2.835], [-10.024, 12.029, 2.835], [2.005, 4.01, 2.835], [-6.015, 8.019, 2.835], [-6.015, 12.029, 2.835], [0.0, 0.0, 4.253], [0.0, 4.01, 4.253], [-8.019, 8.019, 4.253], [-8.019, 12.029, 4.253], [-4.01, 4.01, 4.253], [-4.01, 8.019, 4.253], [0.085, 1.971, 5.698], [0.073, 6.016, 5.639], [-8.129, 10.028, 5.683], [-8.092, 14.058, 5.677], [-3.995, 6.016, 5.687], [-3.978, 10.023, 5.635], [-6.028, 10.074, 6.93], [-1.914, 6.072, 7.022], [-6.023, 6.034, 7.108], [2.078, 5.889, 7.065], [-10.19, 10.196, 7.182], [-9.991, 13.951, 7.275], [-1.824, 3.966, 8.311], [-6.245, 12.031, 8.308], [-6.109, 8.124, 8.432], [-2.051, 8.015, 8.534], [1.945, 3.98, 8.639], [-10.135, 12.053, 8.872], [-3.87, 4.078, 9.492], [-8.239, 8.583, 9.5], [-8.013, 11.342, 9.986], [-0.115, 3.784, 10.065], [-3.153, 6.388, 10.483], [-4.958, 7.989, 10.566], [2.82, 4.114, 10.964], [-7.119, 13.767, 10.931], [0.121, 6.293, 11.226], [-4.872, 11.123, 11.35], [-2.086, 9.109, 11.726], [-10.853, 12.024, 11.701], [-8.758, 9.706, 11.812], [-1.47, 2.45, 11.928], [-3.733, 4.598, 12.104], [-6.632, 7.439, 12.345], [0.734, 4.244, 12.421], [-1.907, 6.786, 12.575], [-6.852, 11.902, 12.473], [-8.97, 14.102, 12.446], [-4.352, 9.192, 12.669], [0.618, 1.906, 13.248], [-4.359, 6.758, 13.448], [-6.808, 9.556, 13.436], [-1.684, 4.386, 13.41], [-9.139, 11.676, 13.404], [-7.817, 15.297, 14.17], [-5.47, 12.969, 14.249], [1.789, 5.567, 14.236], [-0.607, 8.036, 14.399], [-3.16, 10.375, 14.547], [-3.03, 7.966, 15.157], [1.811, 3.195, 15.033], [-5.558, 10.6, 15.196], [-0.611, 5.636, 15.134], [-7.842, 12.894, 15.115], [-5.082, 6.033, 15.733], [-7.5, 8.514, 15.697], [-9.892, 10.927, 15.681], [-0.2, 1.228, 15.584], [-2.55, 3.557, 15.667], [-5.048, 8.521, 16.553], [-7.523, 10.943, 16.615], [-9.823, 13.314, 16.56], [-0.129, 3.63, 16.519], [-2.612, 5.999, 16.562], [-2.332, 8.794, 17.478], [-4.663, 11.274, 17.53], [-7.109, 13.643, 17.42], [2.582, 3.973, 17.371], [0.176, 6.413, 17.475], [-6.241, 7.211, 18.298], [-8.748, 9.716, 18.331], [-11.052, 12.016, 18.276], [-1.386, 2.345, 18.212], [-3.914, 4.844, 18.283], [-4.28, 9.262, 18.923], [-6.703, 11.681, 18.893], [-9.067, 14.046, 18.893], [0.589, 4.373, 18.823], [-1.855, 6.802, 18.863], [-4.264, 6.846, 19.746], [-6.706, 9.231, 19.697], [-9.092, 11.685, 19.792], [0.538, 1.958, 19.685], [-1.861, 4.35, 19.607], [-2.999, 10.509, 20.66], [-5.47, 12.909, 20.612], [-7.788, 15.261, 20.615], [1.811, 5.655, 20.524], [-0.642, 8.054, 20.575], [-3.046, 8.085, 21.534], [-5.459, 10.503, 21.508], [-7.843, 12.896, 21.565], [1.785, 3.205, 21.411], [-0.592, 5.595, 21.368]]}}, {"contact_face": "(001)", "contact_strains_percent": [3.5, -3.5], "area_angstrom2": 112.5, "formula": "As57Ga55Ge48Rh60", "electron_barrier_eV": 0.65, "hole_barrier_eV": 0.57, "interface_energy_J_per_m2": 1.09, "depth_of_the_deepest_atom_whose_bonding_differs_from_the_bulks_angstrom": 4.1, "k_mesh": [4, 2, 1], "largest_force_eV_per_angstrom": 0.083, "relaxation_settled": true, "thickest_mixed_layer_angstrom": 0.0, "contact_atoms": 108, "contact_atoms_over_3.6_angstrom_from_the_semiconductors": 71, "structure_from_the_learned_potential": {"lattice_angstrom": [[4.01, 8.019, 0.0], [-12.029, 4.01, 0.0], [-4.416, -1.463, 36.67]], "species": ["Rh", "Rh", "Rh", "Rh", "Rh", "Rh", "Ge", "Ge", "Ge", "Ge", "Ge", "Ge", "Ge", "Ge", "Ge", "Ge", "Ge", "Ge", "Rh", "Rh", "Rh", "Rh", "Rh", "Rh", "Rh", "Rh", "Rh", "Rh", "Rh", "Rh", "As", "As", "As", "As", "As", "As", "As", "Ga", "Ga", "Ga", "Ga", "Ga", "Ga", "Ga", "Ga", "As", "As", "As", "As", "As", "As", "As", "Ga", "Ga", "Ga", "Ga", "Ga", "Ga", "Ga", "As", "As", "As", "As", "As", "As", "As", "Ga", "Ga", "Ga", "Ga", "Ga", "Ga", "Ga", "As", "As", "As", "As", "As", "As", "As", "Ga", "Ga", "Ga", "Ga", "Ga", "Ga", "Ga", "As", "As", "As", "As", "As", "As", "As", "Ga", "Ga", "Ga", "Ga", "Ga", "Ga", "Ga", "As", "As", "As", "As", "As", "As", "As", "Ga", "Ga", "Ga", "Ga", "Ga", "Ga", "Ga", "As", "As", "As", "As", "As", "As", "As", "Ga", "Ga", "Ga", "Ga", "Ga", "Ga", "Ga", "As", "As", "As", "As", "As", "Ga", "As", "Ga", "As", "As", "Ga", "Ga", "Ga", "Rh", "Rh", "Rh", "Rh", "Rh", "Rh", "Rh", "Rh", "Rh", "Rh", "Rh", "Rh", "Ge", "Ge", "Ge", "Ge", "Ge", "Ge", "Ge", "Ge", "Ge", "Ge", "Ge", "Ge", "Rh", "Rh", "Rh", "Rh", "Rh", "Rh", "Rh", "Rh", "Rh", "Rh", "Rh", "Rh", "Ge", "Ge", "Ge", "Ge", "Ge", "Ge", "Ge", "Ge", "Ge", "Ge", "Ge", "Ge", "Rh", "Rh", "Rh", "Rh", "Rh", "Rh", "Rh", "Rh", "Rh", "Rh", "Rh", "Rh", "Ge", "Ge", "Ge", "Ge", "Ge", "Ge", "Ge", "Ge", "Ge", "Ge", "Ge", "Ge", "Rh", "Rh", "Rh", "Rh", "Rh", "Rh"], "cartesian_positions_angstrom": [[-3.019, 4.427, -15.888], [-9.019, 6.399, -15.847], [2.333, 5.691, -15.87], [-8.371, 3.204, -15.849], [-2.348, 1.197, -15.812], [-3.66, 7.743, -15.825], [0.397, 7.053, -15.085], [-5.596, 9.084, -15.044], [-4.954, 5.709, -14.951], [-4.343, 2.343, -14.907], [1.053, 3.682, -14.936], [-10.36, 4.332, -14.898], [-7.312, 6.92, -14.234], [-1.358, 4.946, -14.227], [-8.121, 10.07, -14.105], [-2.043, 8.145, -14.072], [-0.717, 1.604, -13.952], [-6.67, 3.566, -13.946], [1.972, 7.464, -13.329], [-4.015, 9.592, -13.295], [-2.746, 2.968, -13.215], [-8.637, 4.761, -13.207], [-3.34, 5.977, -13.197], [-9.284, 7.988, -13.218], [-11.385, 3.859, -12.674], [-6.613, 8.797, -12.659], [-0.023, 3.79, -12.588], [-0.606, 6.737, -12.579], [-5.286, 1.853, -12.431], [-6.042, 5.838, -12.44], [-4.508, 7.677, -11.86], [1.536, 5.573, -11.853], [0.899, 8.995, -11.825], [-5.355, 10.907, -11.808], [-4.38, 4.13, -11.754], [-8.326, 6.468, -11.539], [0.287, 1.805, -11.217], [-1.799, 4.774, -11.193], [-2.16, 7.603, -10.938], [-5.928, 2.231, -10.085], [-6.17, 6.121, -9.966], [-6.762, 10.086, -9.864], [-1.752, 1.698, -9.845], [2.736, 5.946, -9.752], [-9.933, 6.029, -9.644], [-2.023, 3.932, -8.788], [-6.052, 8.092, -8.546], [-2.033, 8.212, -8.578], [-6.104, 4.112, -8.556], [-10.04, 3.957, -8.405], [2.062, 7.848, -8.378], [-9.958, 8.047, -8.373], [-3.994, 4.022, -7.232], [-0.079, 4.042, -7.191], [-4.021, 8.026, -7.157], [-0.03, 8.002, -7.126], [-8.027, 3.95, -7.038], [-7.967, 7.984, -6.995], [-12.013, 4.04, -6.964], [-0.013, 2.074, -5.664], [-0.037, 6.008, -5.698], [-8.01, 5.968, -5.638], [-8.001, 10.014, -5.622], [-4.006, 2.026, -5.732], [-4.0, 6.002, -5.735], [-4.004, 9.975, -5.654], [-6.015, 10.024, -4.253], [-10.024, 6.015, -4.253], [-6.015, 2.005, -4.253], [-6.015, 6.015, -4.253], [2.005, 6.015, -4.253], [-2.005, 2.005, -4.253], [-2.005, 6.015, -4.253], [-10.024, 4.01, -2.835], [2.005, 4.01, -2.835], [-6.015, 4.01, -2.835], [-6.015, 8.019, -2.835], [2.005, 8.019, -2.835], [-2.005, 4.01, -2.835], [-2.005, 8.019, -2.835], [-4.01, 8.019, -1.418], [-8.019, 4.01, -1.418], [0.0, 8.019, -1.418], [-4.01, 4.01, -1.418], [-8.019, 8.019, -1.418], [0.0, 0.0, -1.418], [0.0, 4.01, -1.418], [-4.01, 10.024, 0.0], [-8.019, 6.015, 0.0], [-4.01, 2.005, 0.0], [-4.01, 6.015, 0.0], [-8.019, 10.024, 0.0], [0.0, 2.005, 0.0], [0.0, 6.015, 0.0], [-2.005, 6.015, 1.418], [-6.015, 2.005, 1.418], [2.005, 6.015, 1.418], [-2.005, 2.005, 1.418], [-6.015, 6.015, 1.418], [-6.015, 10.024, 1.418], [-10.024, 6.015, 1.418], [-2.005, 8.019, 2.835], [-6.015, 4.01, 2.835], [2.005, 8.019, 2.835], [-2.005, 4.01, 2.835], [-6.015, 8.019, 2.835], [-10.024, 4.01, 2.835], [2.005, 4.01, 2.835], [0.0, 4.01, 4.253], [0.0, 8.019, 4.253], [-8.019, 8.019, 4.253], [0.0, 0.0, 4.253], [-4.01, 4.01, 4.253], [-4.01, 8.019, 4.253], [-8.019, 4.01, 4.253], [0.048, 6.0, 5.621], [-3.995, 1.986, 5.661], [-8.024, 10.026, 5.755], [0.082, 1.966, 5.693], [-4.16, 6.008, 5.654], [-4.057, 10.055, 5.671], [-8.003, 6.076, 5.779], [-2.055, 5.93, 6.794], [-1.954, 1.747, 7.009], [-2.023, 9.881, 7.002], [-6.038, 6.651, 7.216], [1.964, 5.957, 7.185], [-10.005, 6.041, 7.253], [-6.023, 10.085, 7.256], [-1.968, 3.905, 8.161], [-2.391, 7.796, 8.32], [1.686, 7.915, 8.567], [-9.447, 4.128, 8.725], [-10.109, 7.976, 8.745], [-4.785, 8.432, 8.81], [-6.009, 3.054, 9.244], [-3.854, 4.335, 9.558], [-6.699, 6.497, 9.715], [-7.218, 9.936, 9.668], [-0.31, 4.908, 9.75], [-0.507, 8.269, 9.83], [0.044, 1.407, 10.341], [-7.668, 4.35, 10.412], [-8.434, 8.047, 10.52], [2.979, 7.269, 10.601], [-2.357, 6.118, 10.73], [-3.065, 9.277, 10.574], [-1.796, 2.999, 10.689], [-10.337, 3.762, 11.028], [-5.789, 8.48, 11.101], [-4.514, 2.341, 11.117], [0.991, 3.462, 11.214], [-5.146, 5.482, 11.287], [0.342, 6.624, 11.374], [-9.15, 5.961, 11.858], [-2.526, 0.892, 11.885], [2.285, 5.423, 12.133], [-8.463, 2.557, 12.051], [-3.799, 7.437, 12.128], [-3.119, 4.287, 12.228], [-6.802, 4.806, 12.89], [-7.443, 8.179, 12.923], [-8.046, 11.556, 12.915], [-0.693, 2.962, 12.958], [-2.01, 9.616, 12.883], [-1.333, 6.295, 13.05], [-10.744, 5.608, 13.709], [-0.058, 8.431, 13.762], [-6.112, 10.249, 13.779], [0.611, 4.957, 13.886], [-4.778, 3.71, 13.871], [-5.451, 7.0, 13.863], [-8.771, 9.643, 14.414], [-1.4, 1.005, 14.305], [-2.754, 7.749, 14.402], [-2.068, 4.353, 14.478], [-7.432, 2.907, 14.384], [-8.096, 6.256, 14.334], [-10.047, 7.508, 15.253], [1.277, 6.944, 15.233], [-4.049, 5.627, 15.306], [-3.364, 2.256, 15.266], [-4.765, 8.896, 15.318], [-9.408, 4.186, 15.219], [-7.132, 10.083, 16.17], [0.242, 1.378, 16.074], [-1.089, 8.124, 16.133], [-0.403, 4.758, 16.24], [-5.77, 3.404, 16.174], [-6.494, 6.724, 16.164], [-8.434, 8.002, 17.036], [2.923, 7.369, 16.999], [-2.409, 6.06, 17.06], [-1.711, 2.592, 17.025], [-3.082, 9.348, 17.039], [-7.752, 4.607, 17.006], [0.959, 3.243, 17.585], [0.243, 6.735, 17.63], [-5.082, 5.353, 17.626], [-4.391, 1.967, 17.606], [-5.774, 8.67, 17.648], [-10.426, 3.998, 17.577], [2.208, 5.43, 18.457], [-2.447, 0.722, 18.525], [-3.787, 7.447, 18.513], [-3.076, 4.075, 18.422], [-8.494, 2.719, 18.502], [-9.068, 6.063, 18.461], [-7.448, 8.262, 19.41], [-8.053, 11.582, 19.324], [-1.41, 6.257, 19.425], [-0.685, 2.858, 19.35], [-2.035, 9.578, 19.346], [-6.712, 4.886, 19.363], [-6.102, 10.355, 20.356], [-10.733, 5.624, 20.199], [-0.079, 8.334, 20.337], [0.577, 4.992, 20.232], [-4.732, 3.606, 20.19], [-5.442, 7.041, 20.26]]}, "structure_relaxed_in_r2scan": {"lattice_angstrom": [[4.01, 8.019, 0.0], [-12.029, 4.01, 0.0], [-4.421, -1.47, 36.656]], "species": ["Rh", "Rh", "Rh", "Rh", "Rh", "Rh", "Ge", "Ge", "Ge", "Ge", "Ge", "Ge", "Ge", "Ge", "Ge", "Ge", "Ge", "Ge", "Rh", "Rh", "Rh", "Rh", "Rh", "Rh", "Rh", "Rh", "Rh", "Rh", "Rh", "Rh", "As", "As", "As", "As", "As", "As", "As", "Ga", "Ga", "Ga", "Ga", "Ga", "Ga", "Ga", "Ga", "As", "As", "As", "As", "As", "As", "As", "Ga", "Ga", "Ga", "Ga", "Ga", "Ga", "Ga", "As", "As", "As", "As", "As", "As", "As", "Ga", "Ga", "Ga", "Ga", "Ga", "Ga", "Ga", "As", "As", "As", "As", "As", "As", "As", "Ga", "Ga", "Ga", "Ga", "Ga", "Ga", "Ga", "As", "As", "As", "As", "As", "As", "As", "Ga", "Ga", "Ga", "Ga", "Ga", "Ga", "Ga", "As", "As", "As", "As", "As", "As", "As", "Ga", "Ga", "Ga", "Ga", "Ga", "Ga", "Ga", "As", "As", "As", "As", "As", "As", "As", "Ga", "Ga", "Ga", "Ga", "Ga", "Ga", "Ga", "As", "As", "As", "As", "As", "Ga", "As", "Ga", "As", "As", "Ga", "Ga", "Ga", "Rh", "Rh", "Rh", "Rh", "Rh", "Rh", "Rh", "Rh", "Rh", "Rh", "Rh", "Rh", "Ge", "Ge", "Ge", "Ge", "Ge", "Ge", "Ge", "Ge", "Ge", "Ge", "Ge", "Ge", "Rh", "Rh", "Rh", "Rh", "Rh", "Rh", "Rh", "Rh", "Rh", "Rh", "Rh", "Rh", "Ge", "Ge", "Ge", "Ge", "Ge", "Ge", "Ge", "Ge", "Ge", "Ge", "Ge", "Ge", "Rh", "Rh", "Rh", "Rh", "Rh", "Rh", "Rh", "Rh", "Rh", "Rh", "Rh", "Rh", "Ge", "Ge", "Ge", "Ge", "Ge", "Ge", "Ge", "Ge", "Ge", "Ge", "Ge", "Ge", "Rh", "Rh", "Rh", "Rh", "Rh", "Rh"], "cartesian_positions_angstrom": [[-3.022, 4.418, -15.898], [-9.022, 6.405, -15.856], [2.337, 5.687, -15.876], [-8.377, 3.224, -15.847], [-2.355, 1.19, -15.805], [-3.648, 7.736, -15.82], [0.407, 7.045, -15.134], [-5.568, 9.106, -15.07], [-4.937, 5.714, -14.946], [-4.324, 2.367, -14.918], [1.055, 3.679, -14.945], [-10.347, 4.35, -14.894], [-7.319, 6.886, -14.227], [-1.361, 4.925, -14.252], [-8.132, 10.071, -14.114], [-2.029, 8.178, -14.07], [-0.72, 1.587, -13.952], [-6.662, 3.573, -13.978], [1.957, 7.453, -13.322], [-4.004, 9.629, -13.281], [-2.736, 2.995, -13.181], [-8.621, 4.754, -13.194], [-3.315, 5.962, -13.162], [-9.266, 7.983, -13.221], [-11.368, 3.835, -12.651], [-6.594, 8.827, -12.686], [-0.02, 3.815, -12.571], [-0.608, 6.696, -12.618], [-5.268, 1.819, -12.385], [-6.024, 5.863, -12.419], [-4.476, 7.699, -11.875], [1.543, 5.565, -11.851], [0.933, 9.01, -11.83], [-5.344, 10.901, -11.755], [-4.45, 4.104, -11.756], [-8.292, 6.469, -11.526], [0.299, 1.809, -11.252], [-1.836, 4.777, -11.216], [-2.142, 7.649, -10.977], [-5.932, 2.243, -10.052], [-6.194, 6.108, -9.929], [-6.77, 10.089, -9.866], [-1.742, 1.701, -9.856], [2.744, 5.946, -9.768], [-9.901, 6.023, -9.664], [-2.028, 3.932, -8.788], [-6.054, 8.096, -8.528], [-2.013, 8.193, -8.575], [-6.109, 4.111, -8.518], [-10.056, 3.962, -8.395], [2.06, 7.854, -8.378], [-9.973, 8.043, -8.378], [-3.984, 4.011, -7.215], [-0.081, 4.044, -7.188], [-4.014, 8.023, -7.152], [-0.019, 8.005, -7.108], [-8.046, 3.949, -7.03], [-7.979, 7.98, -6.995], [-12.023, 4.05, -6.954], [-0.016, 2.084, -5.656], [-0.032, 6.007, -5.689], [-8.015, 5.968, -5.634], [-8.005, 10.015, -5.62], [-4.009, 2.024, -5.717], [-4.001, 6.001, -5.728], [-4.005, 9.971, -5.649], [-6.015, 10.024, -4.253], [-10.024, 6.015, -4.253], [-6.015, 2.005, -4.253], [-6.015, 6.015, -4.253], [2.005, 6.015, -4.253], [-2.005, 2.005, -4.253], [-2.005, 6.015, -4.253], [-10.024, 4.01, -2.835], [2.005, 4.01, -2.835], [-6.015, 4.01, -2.835], [-6.015, 8.019, -2.835], [2.005, 8.019, -2.835], [-2.005, 4.01, -2.835], [-2.005, 8.019, -2.835], [-4.01, 8.019, -1.418], [-8.019, 4.01, -1.418], [0.0, 8.019, -1.418], [-4.01, 4.01, -1.418], [-8.019, 8.019, -1.418], [0.0, 0.0, -1.418], [0.0, 4.01, -1.418], [-4.01, 10.024, 0.0], [-8.019, 6.015, 0.0], [-4.01, 2.005, 0.0], [-4.01, 6.015, 0.0], [-8.019, 10.024, 0.0], [0.0, 2.005, 0.0], [0.0, 6.015, 0.0], [-2.005, 6.015, 1.418], [-6.015, 2.005, 1.418], [2.005, 6.015, 1.418], [-2.005, 2.005, 1.418], [-6.015, 6.015, 1.418], [-6.015, 10.024, 1.418], [-10.024, 6.015, 1.418], [-2.005, 8.019, 2.835], [-6.015, 4.01, 2.835], [2.005, 8.019, 2.835], [-2.005, 4.01, 2.835], [-6.015, 8.019, 2.835], [-10.024, 4.01, 2.835], [2.005, 4.01, 2.835], [0.0, 4.01, 4.253], [0.0, 8.019, 4.253], [-8.019, 8.019, 4.253], [0.0, 0.0, 4.253], [-4.01, 4.01, 4.253], [-4.01, 8.019, 4.253], [-8.019, 4.01, 4.253], [0.042, 6.005, 5.619], [-4.006, 1.992, 5.658], [-8.036, 10.03, 5.755], [0.071, 1.961, 5.694], [-4.174, 6.015, 5.633], [-4.064, 10.066, 5.672], [-8.001, 6.067, 5.759], [-2.069, 5.943, 6.776], [-1.978, 1.737, 7.023], [-2.029, 9.916, 7.019], [-6.05, 6.664, 7.192], [1.944, 5.96, 7.201], [-10.003, 6.029, 7.232], [-6.043, 10.127, 7.248], [-1.968, 3.92, 8.112], [-2.431, 7.827, 8.262], [1.66, 7.907, 8.609], [-9.436, 4.135, 8.718], [-10.086, 7.96, 8.731], [-4.789, 8.432, 8.822], [-6.024, 3.072, 9.282], [-3.822, 4.294, 9.553], [-6.668, 6.519, 9.712], [-7.226, 9.914, 9.656], [-0.359, 4.88, 9.718], [-0.581, 8.257, 9.826], [0.121, 1.394, 10.3], [-7.694, 4.418, 10.421], [-8.418, 8.009, 10.51], [2.988, 7.279, 10.599], [-2.348, 6.097, 10.763], [-3.07, 9.269, 10.592], [-1.764, 2.939, 10.707], [-10.31, 3.725, 11.024], [-5.774, 8.502, 11.104], [-4.49, 2.322, 11.113], [1.016, 3.482, 11.148], [-5.125, 5.458, 11.277], [0.358, 6.598, 11.312], [-9.127, 5.972, 11.931], [-2.496, 0.886, 11.933], [2.312, 5.427, 12.151], [-8.417, 2.582, 12.078], [-3.811, 7.417, 12.134], [-3.11, 4.261, 12.216], [-6.767, 4.842, 12.964], [-7.409, 8.208, 12.938], [-8.026, 11.554, 12.907], [-0.679, 2.968, 12.952], [-1.992, 9.606, 12.888], [-1.292, 6.29, 13.033], [-10.753, 5.627, 13.712], [-0.068, 8.407, 13.765], [-6.098, 10.27, 13.785], [0.62, 4.94, 13.867], [-4.765, 3.654, 13.853], [-5.449, 7.013, 13.88], [-8.762, 9.65, 14.421], [-1.4, 0.983, 14.285], [-2.756, 7.711, 14.381], [-2.076, 4.368, 14.464], [-7.429, 2.888, 14.373], [-8.106, 6.315, 14.35], [-10.05, 7.524, 15.277], [1.286, 6.925, 15.241], [-4.069, 5.594, 15.304], [-3.34, 2.245, 15.265], [-4.764, 8.896, 15.326], [-9.397, 4.198, 15.21], [-7.108, 10.093, 16.174], [0.246, 1.37, 16.065], [-1.097, 8.109, 16.137], [-0.387, 4.748, 16.233], [-5.756, 3.391, 16.147], [-6.465, 6.73, 16.18], [-8.41, 8.001, 17.04], [2.948, 7.383, 16.998], [-2.387, 6.045, 17.047], [-1.685, 2.59, 17.009], [-3.065, 9.357, 17.031], [-7.725, 4.596, 16.989], [0.984, 3.231, 17.586], [0.266, 6.734, 17.616], [-5.054, 5.315, 17.619], [-4.375, 1.969, 17.596], [-5.753, 8.674, 17.653], [-10.404, 4.025, 17.571], [2.22, 5.43, 18.452], [-2.448, 0.723, 18.517], [-3.789, 7.428, 18.49], [-3.057, 4.062, 18.419], [-8.488, 2.722, 18.492], [-9.052, 6.058, 18.452], [-7.452, 8.27, 19.4], [-8.046, 11.589, 19.306], [-1.414, 6.251, 19.4], [-0.675, 2.85, 19.33], [-2.039, 9.563, 19.327], [-6.707, 4.881, 19.342], [-6.109, 10.36, 20.342], [-10.729, 5.629, 20.213], [-0.09, 8.316, 20.338], [0.563, 5.003, 20.234], [-4.74, 3.584, 20.179], [-5.447, 7.052, 20.268]]}}, {"contact_face": "(001)", "contact_strains_percent": [3.9, -1.2], "area_angstrom2": 96.5, "formula": "As48Ga50Ge50Rh60", "electron_barrier_eV": 0.6, "hole_barrier_eV": 0.62, "interface_energy_J_per_m2": 1.06, "rough_electron_barriers_at_the_semiconductors_upper_and_lower_faces_from_the_field_in_its_middle_eV": [0.54, 0.67], "k_mesh": [4, 4, 1], "largest_force_eV_per_angstrom": 0.062, "relaxation_settled": true, "thickest_mixed_layer_angstrom": 0.4, "contact_atoms": 110, "contact_atoms_over_3.6_angstrom_from_the_semiconductors": 73, "structure_from_the_learned_potential": {"lattice_angstrom": [[4.01, 8.019, 0.0], [-8.019, 8.019, 0.0], [-0.494, 6.119, 39.932]], "species": ["Rh", "Rh", "Rh", "Rh", "Rh", "Ge", "Ge", "Ge", "Ge", "Ge", "Ge", "Ge", "Ge", "Ge", "Ge", "Rh", "Rh", "Rh", "Rh", "Rh", "Rh", "Rh", "Rh", "Rh", "Rh", "As", "As", "As", "As", "Ga", "As", "Ga", "As", "Ga", "Ga", "Ga", "Ga", "Ga", "Ga", "As", "As", "As", "As", "As", "As", "Ga", "Ga", "Ga", "Ga", "Ga", "Ga", "As", "As", "As", "As", "As", "As", "Ga", "Ga", "Ga", "Ga", "Ga", "Ga", "As", "As", "As", "As", "As", "As", "Ga", "Ga", "Ga", "Ga", "Ga", "Ga", "As", "As", "As", "As", "As", "As", "Ga", "Ga", "Ga", "Ga", "Ga", "Ga", "As", "As", "As", "As", "As", "As", "Ga", "Ga", "Ga", "Ga", "Ga", "Ga", "As", "As", "As", "As", "As", "As", "Ga", "Ga", "Ga", "Ga", "Ga", "Ga", "As", "As", "As", "As", "As", "As", "Ga", "Ga", "Ga", "Ga", "Ga", "Rh", "Rh", "Ga", "Rh", "Rh", "Rh", "Rh", "Rh", "Rh", "Rh", "Rh", "Ge", "Ge", "Ge", "Ge", "Ge", "Ge", "Ge", "Ge", "Ge", "Ge", "Rh", "Rh", "Rh", "Rh", "Rh", "Rh", "Rh", "Rh", "Rh", "Rh", "Ge", "Ge", "Ge", "Ge", "Ge", "Ge", "Ge", "Ge", "Ge", "Ge", "Rh", "Rh", "Rh", "Rh", "Rh", "Rh", "Rh", "Rh", "Rh", "Rh", "Ge", "Ge", "Ge", "Ge", "Ge", "Ge", "Ge", "Ge", "Ge", "Ge", "Rh", "Rh", "Rh", "Rh", "Rh", "Rh", "Rh", "Rh", "Rh", "Rh", "Ge", "Ge", "Ge", "Ge", "Ge", "Ge", "Ge", "Ge", "Ge", "Ge", "Rh", "Rh", "Rh", "Rh", "Rh"], "cartesian_positions_angstrom": [[-3.062, 4.321, -15.934], [2.576, 5.841, -15.862], [-3.855, 7.519, -15.858], [-4.616, 10.826, -15.823], [1.789, 9.101, -15.792], [0.5, 6.996, -15.026], [-0.346, 10.202, -15.02], [-5.105, 5.464, -14.993], [-5.921, 8.664, -15.006], [1.319, 3.845, -14.871], [-1.372, 4.852, -14.301], [-3.722, 14.401, -14.277], [-2.188, 7.978, -14.173], [-2.814, 11.286, -14.058], [-0.568, 1.633, -14.038], [-2.771, 2.846, -13.339], [-4.21, 9.286, -13.334], [-3.395, 5.827, -13.272], [2.163, 7.322, -13.259], [-4.934, 12.369, -13.134], [-7.034, 8.187, -12.758], [-0.618, 6.68, -12.665], [-0.017, 3.753, -12.639], [-2.116, 13.423, -12.642], [-1.342, 9.624, -12.523], [0.896, 8.901, -11.933], [-4.773, 7.383, -11.898], [-0.41, 11.882, -11.813], [1.345, 5.5, -11.761], [-4.166, 14.39, -11.485], [-4.25, 10.723, -11.404], [-1.901, 4.69, -11.295], [0.213, 1.847, -11.15], [-2.277, 7.536, -11.079], [-2.106, 10.326, -10.14], [-2.16, 14.076, -9.973], [2.146, 9.692, -9.892], [-5.919, 10.077, -9.729], [2.356, 5.917, -9.552], [-2.03, 3.92, -8.824], [-2.101, 8.203, -8.692], [-2.005, 12.128, -8.509], [-6.032, 8.004, -8.47], [1.99, 7.912, -8.311], [-5.956, 11.972, -8.262], [-3.949, 4.022, -7.215], [-0.122, 4.026, -7.173], [-3.988, 7.986, -7.137], [-0.14, 8.03, -7.132], [-7.994, 8.032, -6.987], [-3.919, 12.002, -6.957], [-0.017, 2.054, -5.669], [-0.057, 6.017, -5.711], [-0.006, 10.049, -5.724], [-3.978, 5.988, -5.71], [-3.991, 9.96, -5.646], [-3.99, 14.032, -5.616], [-6.015, 6.015, -4.253], [-6.015, 10.024, -4.253], [2.005, 6.015, -4.253], [-2.005, 2.005, -4.253], [-2.005, 6.015, -4.253], [-2.005, 10.024, -4.253], [-6.015, 8.019, -2.835], [2.005, 4.01, -2.835], [2.005, 8.019, -2.835], [-2.005, 4.01, -2.835], [-2.005, 8.019, -2.835], [-2.005, 12.029, -2.835], [-4.01, 4.01, -1.418], [-4.01, 8.019, -1.418], [-4.01, 12.029, -1.418], [0.0, 0.0, -1.418], [0.0, 4.01, -1.418], [0.0, 8.019, -1.418], [-4.01, 6.015, 0.0], [-4.01, 10.024, 0.0], [-4.01, 14.034, 0.0], [0.0, 2.005, 0.0], [0.0, 6.015, 0.0], [0.0, 10.024, 0.0], [-2.005, 2.005, 1.418], [-2.005, 6.015, 1.418], [-2.005, 10.024, 1.418], [-6.015, 6.015, 1.418], [-6.015, 10.024, 1.418], [2.005, 6.015, 1.418], [-2.005, 4.01, 2.835], [-2.005, 8.019, 2.835], [-2.005, 12.029, 2.835], [-6.015, 8.019, 2.835], [2.005, 4.01, 2.835], [2.005, 8.019, 2.835], [0.0, 0.0, 4.253], [0.0, 4.01, 4.253], [0.0, 8.019, 4.253], [-4.01, 4.01, 4.253], [-4.01, 8.019, 4.253], [-4.01, 12.029, 4.253], [-0.112, 2.011, 5.671], [0.015, 6.02, 5.726], [0.018, 9.999, 5.685], [-3.896, 6.014, 5.657], [-4.026, 10.013, 5.686], [-4.012, 14.051, 5.679], [-1.918, 14.001, 6.94], [-6.112, 10.126, 6.991], [-1.985, 10.03, 7.066], [2.021, 6.082, 7.162], [-1.966, 5.886, 7.207], [1.951, 9.966, 7.225], [-6.048, 8.028, 8.322], [1.887, 4.056, 8.477], [-1.892, 12.064, 8.411], [-1.814, 7.935, 8.653], [1.971, 8.058, 8.781], [-2.407, 3.919, 8.779], [-3.982, 11.955, 9.589], [-4.172, 8.718, 9.693], [-0.365, 2.653, 9.94], [-3.768, 15.313, 10.0], [-0.98, 5.942, 10.396], [-0.34, 11.827, 10.234], [0.123, 8.067, 10.398], [-1.546, 9.826, 10.591], [0.982, 4.567, 10.772], [-5.469, 6.575, 10.807], [-6.423, 9.52, 10.888], [-2.62, 7.539, 11.233], [2.777, 8.768, 11.289], [-1.847, 3.949, 11.36], [-3.678, 10.387, 11.504], [-4.312, 13.434, 11.47], [0.785, 10.039, 12.054], [1.615, 6.636, 12.066], [-3.925, 5.279, 12.132], [-5.701, 11.428, 12.366], [-4.836, 8.302, 12.358], [-2.608, 14.131, 13.005], [-0.938, 7.781, 13.01], [0.472, 1.226, 13.07], [-0.174, 4.474, 13.1], [-1.913, 11.003, 13.118], [-2.29, 5.737, 13.847], [-1.55, 2.429, 13.889], [3.274, 7.168, 13.887], [-3.079, 8.787, 13.952], [-3.967, 12.036, 14.0], [0.499, 6.439, 14.451], [-0.307, 9.728, 14.388], [-1.11, 12.891, 14.493], [-5.943, 7.999, 14.555], [1.271, 3.111, 14.594], [1.806, 8.543, 15.344], [-2.984, 3.789, 15.36], [-3.812, 6.912, 15.425], [-4.61, 10.084, 15.426], [-5.458, 13.34, 15.421], [-7.672, 7.485, 16.227], [-0.461, 2.706, 16.284], [-1.196, 5.98, 16.195], [-1.975, 9.165, 16.206], [-2.827, 12.338, 16.258], [-6.333, 9.554, 17.118], [0.868, 4.859, 17.107], [0.096, 8.064, 17.045], [-0.7, 11.258, 17.064], [-5.54, 6.401, 17.109], [2.892, 8.792, 17.695], [-1.924, 4.113, 17.69], [-2.717, 7.24, 17.701], [-3.508, 10.382, 17.716], [-4.343, 13.636, 17.731], [1.571, 6.75, 18.583], [0.8, 9.962, 18.546], [-4.03, 5.135, 18.592], [-4.83, 8.301, 18.601], [-5.645, 11.514, 18.537], [-7.423, 9.306, 19.408], [-0.201, 4.542, 19.438], [-0.997, 7.744, 19.384], [-1.799, 10.922, 19.408], [-2.64, 14.138, 19.442], [3.271, 7.279, 20.308], [-1.504, 2.413, 20.253], [-2.317, 5.653, 20.303], [-3.111, 8.794, 20.294], [-3.922, 11.999, 20.26], [0.475, 6.493, 20.906], [-0.306, 9.624, 20.879], [-1.115, 12.837, 20.887], [-5.937, 8.022, 20.926], [1.302, 3.186, 20.864], [1.79, 8.563, 21.81], [-3.001, 3.71, 21.736], [-3.826, 6.91, 21.787], [-4.634, 10.107, 21.737], [-5.42, 13.34, 21.706], [-7.66, 7.554, 22.636], [-0.402, 2.717, 22.56], [-1.219, 5.946, 22.625], [-2.031, 9.098, 22.594], [-2.835, 12.339, 22.571], [-6.329, 9.672, 23.524], [0.886, 4.808, 23.409], [0.08, 8.105, 23.537], [-0.714, 11.184, 23.436], [-5.537, 6.376, 23.476]]}, "structure_relaxed_in_r2scan": {"lattice_angstrom": [[4.01, 8.019, 0.0], [-8.019, 8.019, 0.0], [-0.513, 6.066, 39.866]], "species": ["Rh", "Rh", "Rh", "Rh", "Rh", "Ge", "Ge", "Ge", "Ge", "Ge", "Ge", "Ge", "Ge", "Ge", "Ge", "Rh", "Rh", "Rh", "Rh", "Rh", "Rh", "Rh", "Rh", "Rh", "Rh", "As", "As", "As", "As", "Ga", "As", "Ga", "As", "Ga", "Ga", "Ga", "Ga", "Ga", "Ga", "As", "As", "As", "As", "As", "As", "Ga", "Ga", "Ga", "Ga", "Ga", "Ga", "As", "As", "As", "As", "As", "As", "Ga", "Ga", "Ga", "Ga", "Ga", "Ga", "As", "As", "As", "As", "As", "As", "Ga", "Ga", "Ga", "Ga", "Ga", "Ga", "As", "As", "As", "As", "As", "As", "Ga", "Ga", "Ga", "Ga", "Ga", "Ga", "As", "As", "As", "As", "As", "As", "Ga", "Ga", "Ga", "Ga", "Ga", "Ga", "As", "As", "As", "As", "As", "As", "Ga", "Ga", "Ga", "Ga", "Ga", "Ga", "As", "As", "As", "As", "As", "As", "Ga", "Ga", "Ga", "Ga", "Ga", "Rh", "Rh", "Ga", "Rh", "Rh", "Rh", "Rh", "Rh", "Rh", "Rh", "Rh", "Ge", "Ge", "Ge", "Ge", "Ge", "Ge", "Ge", "Ge", "Ge", "Ge", "Rh", "Rh", "Rh", "Rh", "Rh", "Rh", "Rh", "Rh", "Rh", "Rh", "Ge", "Ge", "Ge", "Ge", "Ge", "Ge", "Ge", "Ge", "Ge", "Ge", "Rh", "Rh", "Rh", "Rh", "Rh", "Rh", "Rh", "Rh", "Rh", "Rh", "Ge", "Ge", "Ge", "Ge", "Ge", "Ge", "Ge", "Ge", "Ge", "Ge", "Rh", "Rh", "Rh", "Rh", "Rh", "Rh", "Rh", "Rh", "Rh", "Rh", "Ge", "Ge", "Ge", "Ge", "Ge", "Ge", "Ge", "Ge", "Ge", "Ge", "Rh", "Rh", "Rh", "Rh", "Rh"], "cartesian_positions_angstrom": [[-3.065, 4.332, -15.891], [2.588, 5.825, -15.841], [-3.842, 7.559, -15.843], [-4.64, 10.868, -15.83], [1.774, 9.193, -15.792], [0.553, 7.047, -15.074], [-0.348, 10.262, -14.986], [-5.088, 5.501, -14.963], [-5.942, 8.693, -15.028], [1.304, 3.868, -14.854], [-1.36, 4.867, -14.282], [-3.702, 14.407, -14.26], [-2.197, 8.031, -14.146], [-2.811, 11.332, -14.052], [-0.592, 1.633, -14.006], [-2.75, 2.892, -13.286], [-4.221, 9.385, -13.387], [-3.349, 5.893, -13.225], [2.163, 7.326, -13.239], [-4.936, 12.397, -13.12], [-7.038, 8.192, -12.757], [-0.594, 6.677, -12.674], [-0.011, 3.773, -12.603], [-2.075, 13.49, -12.593], [-1.322, 9.57, -12.453], [0.91, 8.915, -11.912], [-4.757, 7.508, -11.896], [-0.473, 11.874, -11.783], [1.343, 5.511, -11.712], [-4.164, 14.39, -11.483], [-4.222, 10.751, -11.396], [-1.956, 4.659, -11.333], [0.203, 1.844, -11.15], [-2.292, 7.531, -11.098], [-2.094, 10.317, -10.112], [-2.195, 14.024, -9.961], [2.144, 9.697, -9.885], [-5.889, 10.044, -9.76], [2.381, 5.944, -9.531], [-2.04, 3.92, -8.825], [-2.069, 8.182, -8.685], [-2.018, 12.104, -8.462], [-6.023, 7.979, -8.474], [1.992, 7.935, -8.281], [-5.96, 11.958, -8.284], [-3.945, 4.013, -7.199], [-0.115, 4.019, -7.18], [-3.977, 7.973, -7.139], [-0.127, 8.019, -7.098], [-7.976, 8.029, -6.987], [-3.945, 11.985, -6.949], [-0.015, 2.052, -5.666], [-0.048, 6.002, -5.698], [-0.009, 10.047, -5.705], [-3.98, 5.983, -5.698], [-3.995, 9.944, -5.641], [-3.994, 14.027, -5.615], [-6.015, 6.015, -4.253], [-6.015, 10.024, -4.253], [2.005, 6.015, -4.253], [-2.005, 2.005, -4.253], [-2.005, 6.015, -4.253], [-2.005, 10.024, -4.253], [-6.015, 8.019, -2.835], [2.005, 4.01, -2.835], [2.005, 8.019, -2.835], [-2.005, 4.01, -2.835], [-2.005, 8.019, -2.835], [-2.005, 12.029, -2.835], [-4.01, 4.01, -1.418], [-4.01, 8.019, -1.418], [-4.01, 12.029, -1.418], [0.0, 0.0, -1.418], [0.0, 4.01, -1.418], [0.0, 8.019, -1.418], [-4.01, 6.015, 0.0], [-4.01, 10.024, 0.0], [-4.01, 14.034, 0.0], [0.0, 2.005, 0.0], [0.0, 6.015, 0.0], [0.0, 10.024, 0.0], [-2.005, 2.005, 1.418], [-2.005, 6.015, 1.418], [-2.005, 10.024, 1.418], [-6.015, 6.015, 1.418], [-6.015, 10.024, 1.418], [2.005, 6.015, 1.418], [-2.005, 4.01, 2.835], [-2.005, 8.019, 2.835], [-2.005, 12.029, 2.835], [-6.015, 8.019, 2.835], [2.005, 4.01, 2.835], [2.005, 8.019, 2.835], [0.0, 0.0, 4.253], [0.0, 4.01, 4.253], [0.0, 8.019, 4.253], [-4.01, 4.01, 4.253], [-4.01, 8.019, 4.253], [-4.01, 12.029, 4.253], [-0.119, 2.019, 5.666], [0.035, 6.027, 5.729], [0.032, 10.005, 5.695], [-3.884, 6.018, 5.648], [-4.031, 10.016, 5.666], [-4.002, 14.058, 5.672], [-1.904, 14.022, 6.937], [-6.113, 10.163, 6.976], [-1.996, 10.046, 7.054], [2.052, 6.106, 7.181], [-1.958, 5.917, 7.208], [1.964, 10.027, 7.258], [-6.039, 8.067, 8.288], [1.894, 4.065, 8.461], [-1.934, 12.073, 8.375], [-1.822, 7.975, 8.658], [1.95, 8.098, 8.794], [-2.478, 3.989, 8.808], [-3.994, 11.972, 9.572], [-4.175, 8.737, 9.696], [-0.465, 2.584, 10.192], [-3.656, 15.182, 9.963], [-0.903, 5.954, 10.237], [-0.4, 11.905, 10.228], [0.125, 8.086, 10.392], [-1.509, 9.864, 10.659], [0.949, 4.512, 10.725], [-5.388, 6.586, 10.804], [-6.432, 9.42, 10.876], [-2.593, 7.528, 11.181], [2.783, 8.526, 11.184], [-1.932, 4.13, 11.335], [-3.678, 10.402, 11.528], [-4.364, 13.412, 11.482], [0.851, 10.029, 12.002], [1.549, 6.534, 12.122], [-4.001, 5.234, 12.223], [-5.731, 11.404, 12.349], [-4.818, 8.298, 12.368], [-2.643, 14.103, 12.998], [-0.942, 7.754, 12.976], [0.468, 1.155, 13.062], [-0.2, 4.458, 13.104], [-1.907, 10.966, 13.208], [-2.303, 5.715, 13.879], [-1.554, 2.385, 13.83], [3.261, 7.143, 13.889], [-3.054, 8.762, 13.948], [-3.977, 12.02, 13.983], [0.472, 6.449, 14.442], [-0.289, 9.628, 14.397], [-1.117, 12.922, 14.5], [-5.918, 7.961, 14.546], [1.254, 3.046, 14.557], [1.821, 8.526, 15.347], [-2.986, 3.74, 15.328], [-3.804, 6.908, 15.449], [-4.594, 10.082, 15.418], [-5.476, 13.313, 15.404], [-7.689, 7.477, 16.2], [-0.477, 2.682, 16.261], [-1.228, 5.951, 16.188], [-1.971, 9.142, 16.215], [-2.866, 12.335, 16.247], [-6.345, 9.55, 17.092], [0.843, 4.844, 17.085], [0.084, 8.004, 17.049], [-0.726, 11.27, 17.049], [-5.57, 6.41, 17.114], [2.869, 8.774, 17.678], [-1.947, 4.078, 17.662], [-2.739, 7.218, 17.705], [-3.522, 10.372, 17.695], [-4.371, 13.64, 17.722], [1.556, 6.73, 18.582], [0.772, 9.937, 18.505], [-4.051, 5.126, 18.58], [-4.848, 8.304, 18.587], [-5.656, 11.508, 18.512], [-7.419, 9.304, 19.364], [-0.2, 4.512, 19.397], [-0.988, 7.718, 19.381], [-1.796, 10.914, 19.371], [-2.629, 14.134, 19.429], [3.281, 7.283, 20.281], [-1.501, 2.387, 20.222], [-2.302, 5.616, 20.275], [-3.104, 8.798, 20.264], [-3.907, 11.984, 20.23], [0.487, 6.435, 20.896], [-0.304, 9.629, 20.85], [-1.104, 12.803, 20.874], [-5.934, 8.04, 20.904], [1.312, 3.178, 20.834], [1.768, 8.534, 21.765], [-2.998, 3.69, 21.704], [-3.83, 6.893, 21.73], [-4.628, 10.103, 21.713], [-5.402, 13.33, 21.664], [-7.682, 7.543, 22.59], [-0.412, 2.694, 22.493], [-1.254, 5.902, 22.608], [-2.056, 9.104, 22.531], [-2.857, 12.313, 22.535], [-6.358, 9.66, 23.493], [0.881, 4.768, 23.374], [0.038, 8.093, 23.512], [-0.736, 11.18, 23.415], [-5.552, 6.39, 23.471]]}}, {"contact_face": "(100)", "contact_strains_percent": [-1.3, -4.6], "area_angstrom2": 80.4, "formula": "As43Ga42Ge40Rh49", "electron_barrier_eV": 0.8, "hole_barrier_eV": 0.43, "interface_energy_J_per_m2": 1.03, "k_mesh": [4, 4, 1], "largest_force_eV_per_angstrom": 0.072, "relaxation_settled": true, "thickest_mixed_layer_angstrom": 1.6, "contact_atoms": 89, "contact_atoms_over_3.6_angstrom_from_the_semiconductors": 62, "structure_from_the_learned_potential": {"lattice_angstrom": [[4.01, 8.019, 0.0], [-8.019, 4.01, 0.0], [3.1, 0.918, 39.687]], "species": ["Rh", "Rh", "Rh", "Rh", "Rh", "Rh", "Rh", "Rh", "Ge", "Ge", "Ge", "Ge", "Ge", "Ge", "Ge", "Ge", "Rh", "Rh", "Rh", "Rh", "Rh", "Rh", "Rh", "Rh", "As", "Ga", "As", "Ga", "Ga", "As", "As", "Ga", "Ga", "Ga", "As", "As", "As", "As", "As", "Ga", "Ga", "Ga", "Ga", "Ga", "As", "As", "As", "As", "As", "Ga", "Ga", "Ga", "Ga", "Ga", "As", "As", "As", "As", "As", "Ga", "Ga", "Ga", "Ga", "Ga", "As", "As", "As", "As", "As", "Ga", "Ga", "Ga", "Ga", "Ga", "As", "As", "As", "As", "As", "Ga", "Ga", "Ga", "Ga", "Ga", "As", "As", "As", "As", "As", "Ga", "Ga", "Ga", "Ga", "Ga", "As", "As", "As", "As", "As", "Ga", "Ga", "Rh", "Ga", "Ga", "Ga", "As", "As", "As", "Ga", "As", "Rh", "Rh", "Rh", "Rh", "Rh", "Rh", "Rh", "Rh", "Ge", "Ge", "Ge", "Ge", "Ge", "Ge", "Ge", "Ge", "Rh", "Rh", "Rh", "Rh", "Rh", "Rh", "Rh", "Rh", "Ge", "Ge", "Ge", "Ge", "Ge", "Ge", "Ge", "Ge", "Rh", "Rh", "Rh", "Rh", "Rh", "Rh", "Rh", "Rh", "Ge", "Ge", "Ge", "Ge", "Ge", "Ge", "Ge", "Ge", "Rh", "Rh", "Rh", "Rh", "Rh", "Rh", "Rh", "Rh", "Ge", "Ge", "Ge", "Ge", "Ge", "Ge", "Ge", "Ge"], "cartesian_positions_angstrom": [[-6.241, 6.583, -15.42], [-0.178, 8.641, -15.4], [-3.113, 7.585, -15.38], [2.147, 6.693, -15.369], [-1.208, 1.628, -15.329], [-0.82, 5.682, -15.324], [-3.874, 4.702, -15.314], [-6.949, 3.688, -15.3], [-5.119, 8.513, -14.32], [-2.183, 9.565, -14.204], [-3.2, 2.536, -14.162], [-0.144, 3.479, -14.078], [0.384, 7.1, -13.602], [-5.73, 5.074, -13.586], [-2.555, 5.949, -13.522], [3.274, 8.123, -13.524], [-6.181, 7.239, -12.483], [2.464, 6.087, -12.483], [-3.342, 8.178, -12.468], [-0.484, 9.167, -12.433], [-3.938, 4.047, -12.37], [-0.403, 5.174, -12.365], [-2.774, 11.119, -12.313], [-1.643, 2.169, -12.202], [0.531, 1.435, -11.342], [1.434, 7.985, -11.246], [-4.278, 6.241, -11.201], [-1.452, 7.244, -10.998], [-2.063, 4.443, -10.805], [-3.921, 9.718, -10.701], [-4.949, 2.705, -10.642], [1.31, 4.871, -10.634], [-1.737, 1.952, -9.665], [-5.984, 6.025, -9.399], [-1.924, 8.227, -8.728], [1.959, 7.793, -8.634], [-5.945, 3.847, -8.453], [-2.023, 4.029, -8.411], [1.933, 4.177, -8.391], [-0.043, 8.045, -7.206], [-3.84, 8.016, -7.215], [3.99, 7.954, -7.155], [-0.033, 4.053, -6.978], [-4.037, 3.976, -6.989], [-3.995, 1.954, -5.648], [-4.004, 6.047, -5.694], [-4.001, 9.984, -5.697], [-0.015, 1.965, -5.689], [-0.012, 6.085, -5.656], [2.005, 6.015, -4.253], [-2.005, 2.005, -4.253], [-2.005, 6.015, -4.253], [-2.005, 10.024, -4.253], [-6.015, 6.015, -4.253], [2.005, 8.019, -2.835], [-2.005, 4.01, -2.835], [-2.005, 8.019, -2.835], [-6.015, 4.01, -2.835], [2.005, 4.01, -2.835], [-4.01, 8.019, -1.418], [4.01, 8.019, -1.418], [0.0, 4.01, -1.418], [0.0, 8.019, -1.418], [-4.01, 4.01, -1.418], [-4.01, 10.024, 0.0], [0.0, 2.005, 0.0], [0.0, 6.015, 0.0], [-4.01, 2.005, 0.0], [-4.01, 6.015, 0.0], [-2.005, 6.015, 1.418], [-2.005, 10.024, 1.418], [-6.015, 6.015, 1.418], [2.005, 6.015, 1.418], [-2.005, 2.005, 1.418], [-2.005, 8.019, 2.835], [-6.015, 4.01, 2.835], [2.005, 4.01, 2.835], [2.005, 8.019, 2.835], [-2.005, 4.01, 2.835], [0.0, 4.01, 4.253], [0.0, 8.019, 4.253], [-4.01, 4.01, 4.253], [-4.01, 8.019, 4.253], [0.0, 0.0, 4.253], [-0.02, 6.026, 5.643], [-4.022, 2.015, 5.7], [-3.977, 6.004, 5.689], [-4.04, 10.003, 5.717], [-0.033, 2.009, 5.638], [-6.032, 6.03, 7.008], [-1.959, 5.972, 7.127], [-2.014, 1.933, 7.114], [1.911, 6.077, 7.118], [-2.011, 10.096, 7.142], [1.741, 4.01, 8.425], [2.408, 8.01, 8.485], [-1.845, 7.994, 8.539], [-6.133, 4.133, 8.538], [-1.779, 3.911, 8.57], [-4.081, 8.281, 9.382], [-3.979, 4.085, 9.622], [0.079, 3.388, 10.131], [-7.358, 5.012, 10.6], [1.715, 8.192, 10.748], [-1.305, 7.424, 10.909], [-4.365, 6.272, 10.906], [-3.8, 9.674, 11.444], [-4.741, 2.583, 11.458], [-1.834, 3.676, 11.561], [1.088, 4.82, 11.688], [-6.19, 6.566, 12.492], [-0.988, 1.516, 12.504], [-6.725, 3.527, 12.537], [0.114, 8.56, 12.587], [2.358, 6.63, 12.586], [-3.825, 4.624, 12.609], [-3.204, 7.494, 12.647], [-0.919, 5.71, 12.677], [-2.007, 9.382, 13.755], [-3.003, 2.48, 13.758], [-0.122, 3.492, 13.781], [-5.095, 8.459, 13.801], [-5.629, 4.962, 14.361], [3.486, 7.979, 14.376], [0.474, 6.948, 14.408], [-2.606, 5.945, 14.47], [-6.347, 7.108, 15.516], [-0.23, 9.132, 15.53], [-1.273, 2.11, 15.541], [-2.579, 11.017, 15.548], [-3.29, 8.114, 15.555], [-3.643, 4.012, 15.562], [2.45, 6.032, 15.576], [-0.585, 5.041, 15.597], [-7.319, 5.153, 16.689], [1.724, 8.18, 16.692], [-4.342, 6.186, 16.686], [-1.294, 7.207, 16.694], [-4.816, 2.663, 17.342], [-3.802, 9.693, 17.352], [-1.822, 3.687, 17.342], [1.201, 4.688, 17.346], [-6.118, 6.52, 18.46], [-1.078, 1.515, 18.468], [-3.098, 7.523, 18.462], [-0.06, 8.532, 18.465], [-6.789, 3.603, 18.498], [2.235, 6.616, 18.504], [-3.806, 4.612, 18.494], [-0.788, 5.62, 18.505], [-0.07, 3.46, 19.616], [-3.064, 2.456, 19.612], [-5.075, 8.453, 19.611], [-2.054, 9.45, 19.612], [-5.58, 4.96, 20.274], [3.453, 7.963, 20.277], [-2.568, 5.949, 20.273], [0.448, 6.949, 20.276], [-6.312, 7.127, 21.395], [-1.292, 2.112, 21.389], [-3.285, 8.11, 21.372], [-0.262, 9.112, 21.382], [-2.582, 11.032, 21.412], [2.433, 6.016, 21.423], [-3.602, 4.017, 21.428], [-0.587, 5.023, 21.433], [-7.321, 5.185, 22.536], [1.726, 8.167, 22.541], [-4.341, 6.176, 22.54], [-1.301, 7.187, 22.552], [-4.797, 2.65, 23.184], [-3.805, 9.673, 23.188], [-1.824, 3.704, 23.209], [1.203, 4.696, 23.214]]}, "structure_relaxed_in_r2scan": {"lattice_angstrom": [[4.01, 8.019, 0.0], [-8.019, 4.01, 0.0], [3.124, 0.873, 39.598]], "species": ["Rh", "Rh", "Rh", "Rh", "Rh", "Rh", "Rh", "Rh", "Ge", "Ge", "Ge", "Ge", "Ge", "Ge", "Ge", "Ge", "Rh", "Rh", "Rh", "Rh", "Rh", "Rh", "Rh", "Rh", "As", "Ga", "As", "Ga", "Ga", "As", "As", "Ga", "Ga", "Ga", "As", "As", "As", "As", "As", "Ga", "Ga", "Ga", "Ga", "Ga", "As", "As", "As", "As", "As", "Ga", "Ga", "Ga", "Ga", "Ga", "As", "As", "As", "As", "As", "Ga", "Ga", "Ga", "Ga", "Ga", "As", "As", "As", "As", "As", "Ga", "Ga", "Ga", "Ga", "Ga", "As", "As", "As", "As", "As", "Ga", "Ga", "Ga", "Ga", "Ga", "As", "As", "As", "As", "As", "Ga", "Ga", "Ga", "Ga", "Ga", "As", "As", "As", "As", "As", "Ga", "Ga", "Rh", "Ga", "Ga", "Ga", "As", "As", "As", "Ga", "As", "Rh", "Rh", "Rh", "Rh", "Rh", "Rh", "Rh", "Rh", "Ge", "Ge", "Ge", "Ge", "Ge", "Ge", "Ge", "Ge", "Rh", "Rh", "Rh", "Rh", "Rh", "Rh", "Rh", "Rh", "Ge", "Ge", "Ge", "Ge", "Ge", "Ge", "Ge", "Ge", "Rh", "Rh", "Rh", "Rh", "Rh", "Rh", "Rh", "Rh", "Ge", "Ge", "Ge", "Ge", "Ge", "Ge", "Ge", "Ge", "Rh", "Rh", "Rh", "Rh", "Rh", "Rh", "Rh", "Rh", "Ge", "Ge", "Ge", "Ge", "Ge", "Ge", "Ge", "Ge"], "cartesian_positions_angstrom": [[-6.254, 6.609, -15.42], [-0.197, 8.681, -15.372], [-3.144, 7.616, -15.365], [2.116, 6.73, -15.354], [-1.241, 1.655, -15.33], [-0.851, 5.736, -15.311], [-3.883, 4.755, -15.288], [-6.98, 3.73, -15.27], [-5.158, 8.533, -14.303], [-2.214, 9.598, -14.213], [-3.209, 2.589, -14.182], [-0.188, 3.535, -14.14], [0.354, 7.13, -13.598], [-5.74, 5.109, -13.566], [-2.59, 6.031, -13.506], [3.242, 8.149, -13.524], [-6.328, 7.256, -12.503], [2.396, 6.138, -12.471], [-3.348, 8.252, -12.424], [-0.476, 9.212, -12.43], [-3.89, 4.116, -12.361], [-0.478, 5.227, -12.378], [-2.827, 11.14, -12.291], [-1.67, 2.208, -12.192], [0.486, 1.427, -11.31], [1.416, 8.023, -11.227], [-4.373, 6.321, -11.28], [-1.457, 7.288, -11.04], [-2.04, 4.442, -10.757], [-3.986, 9.788, -10.662], [-4.988, 2.774, -10.678], [1.258, 4.851, -10.667], [-1.687, 1.959, -9.636], [-5.97, 5.983, -9.39], [-1.929, 8.215, -8.73], [1.962, 7.818, -8.599], [-5.929, 3.815, -8.414], [-2.009, 4.035, -8.375], [1.935, 4.156, -8.418], [-0.048, 8.058, -7.194], [-3.853, 8.018, -7.225], [3.968, 7.953, -7.13], [-0.006, 4.051, -6.969], [-4.011, 3.966, -6.961], [-3.997, 1.949, -5.629], [-4.006, 6.053, -5.689], [-4.0, 9.976, -5.692], [-0.007, 1.967, -5.681], [-0.009, 6.09, -5.655], [2.005, 6.015, -4.253], [-2.005, 2.005, -4.253], [-2.005, 6.015, -4.253], [-2.005, 10.024, -4.253], [-6.015, 6.015, -4.253], [2.005, 8.019, -2.835], [-2.005, 4.01, -2.835], [-2.005, 8.019, -2.835], [-6.015, 4.01, -2.835], [2.005, 4.01, -2.835], [-4.01, 8.019, -1.418], [4.01, 8.019, -1.418], [0.0, 4.01, -1.418], [0.0, 8.019, -1.418], [-4.01, 4.01, -1.418], [-4.01, 10.024, 0.0], [0.0, 2.005, 0.0], [0.0, 6.015, 0.0], [-4.01, 2.005, 0.0], [-4.01, 6.015, 0.0], [-2.005, 6.015, 1.418], [-2.005, 10.024, 1.418], [-6.015, 6.015, 1.418], [2.005, 6.015, 1.418], [-2.005, 2.005, 1.418], [-2.005, 8.019, 2.835], [-6.015, 4.01, 2.835], [2.005, 4.01, 2.835], [2.005, 8.019, 2.835], [-2.005, 4.01, 2.835], [0.0, 4.01, 4.253], [0.0, 8.019, 4.253], [-4.01, 4.01, 4.253], [-4.01, 8.019, 4.253], [0.0, 0.0, 4.253], [-0.023, 6.027, 5.64], [-4.011, 2.016, 5.688], [-3.972, 6.006, 5.686], [-4.041, 10.005, 5.704], [-0.019, 2.011, 5.641], [-6.016, 6.032, 7.019], [-1.962, 5.973, 7.133], [-2.003, 1.927, 7.112], [1.915, 6.084, 7.111], [-2.006, 10.073, 7.112], [1.802, 4.031, 8.428], [2.391, 8.009, 8.501], [-1.823, 7.998, 8.543], [-6.156, 4.101, 8.512], [-1.766, 3.916, 8.545], [-4.038, 8.352, 9.423], [-3.983, 4.004, 9.554], [0.114, 3.362, 10.087], [-7.313, 4.989, 10.632], [1.696, 8.169, 10.774], [-1.298, 7.401, 10.919], [-4.367, 6.225, 10.878], [-3.797, 9.7, 11.49], [-4.732, 2.577, 11.46], [-1.829, 3.655, 11.536], [1.045, 4.819, 11.672], [-6.164, 6.59, 12.496], [-1.007, 1.508, 12.485], [-6.672, 3.552, 12.556], [0.044, 8.547, 12.604], [2.296, 6.598, 12.602], [-3.841, 4.627, 12.622], [-3.222, 7.481, 12.613], [-0.94, 5.65, 12.694], [-2.018, 9.372, 13.774], [-3.007, 2.45, 13.745], [-0.125, 3.457, 13.775], [-5.095, 8.46, 13.8], [-5.631, 4.96, 14.39], [3.492, 7.956, 14.354], [0.463, 6.942, 14.432], [-2.619, 5.941, 14.494], [-6.363, 7.098, 15.495], [-0.203, 9.132, 15.523], [-1.28, 2.104, 15.52], [-2.574, 11.01, 15.561], [-3.306, 8.108, 15.536], [-3.655, 3.986, 15.56], [2.457, 6.028, 15.575], [-0.596, 5.025, 15.584], [-7.329, 5.144, 16.659], [1.735, 8.164, 16.656], [-4.349, 6.174, 16.65], [-1.295, 7.21, 16.65], [-4.813, 2.653, 17.344], [-3.804, 9.682, 17.352], [-1.829, 3.691, 17.334], [1.195, 4.686, 17.328], [-6.125, 6.514, 18.414], [-1.085, 1.51, 18.423], [-3.107, 7.51, 18.419], [-0.048, 8.53, 18.421], [-6.789, 3.6, 18.478], [2.234, 6.61, 18.483], [-3.816, 4.61, 18.478], [-0.787, 5.625, 18.476], [-0.074, 3.461, 19.561], [-3.068, 2.457, 19.567], [-5.083, 8.449, 19.557], [-2.055, 9.437, 19.562], [-5.585, 4.954, 20.244], [3.447, 7.958, 20.247], [-2.569, 5.944, 20.245], [0.442, 6.952, 20.24], [-6.315, 7.121, 21.331], [-1.292, 2.124, 21.331], [-3.298, 8.102, 21.308], [-0.264, 9.117, 21.322], [-2.586, 11.026, 21.37], [2.419, 6.011, 21.38], [-3.603, 4.011, 21.398], [-0.58, 5.023, 21.392], [-7.329, 5.178, 22.46], [1.719, 8.178, 22.465], [-4.343, 6.168, 22.47], [-1.303, 7.189, 22.478], [-4.804, 2.636, 23.148], [-3.805, 9.658, 23.141], [-1.821, 3.708, 23.174], [1.208, 4.684, 23.169]]}}], "notes_on_the_results": {"notes": ["in 1 of its 4 cells the two crystals have mixed, so the interface isn't abrupt: the barrier there is that of the mixed layer found, and not of the contact's own crystal and face, and the interface energy includes the heat of that reaction, as far as this thin cell and short search let it go", "the search could add or remove atoms at the chemical potentials given, as if from a reservoir, and the interface energy includes what that gained; had the two crystals been their only source, with pure elements left over, the same cells would give 1.64 J/m², or less if those elements reacted in turn", "the learned potential has this contact's own cell up to 4% from r²SCAN's, so its choice of cells, and the strain energy that the interface energy rests on, are less sure", "the calculated gap is 0.2 to 0.4 eV narrower than the measured one"]}, "run_times": ["structure search with the learned potential PET-MAD, 5 runs (152 to 220 atoms): 809 to 1,737 s each on 16 vCPUs (AMD EPYC).", "r²SCAN relaxation in our DFT code, 3 runs (187 to 220 atoms): 217 to 457 s each on 60 vCPUs (AMD EPYC, Intel Xeon).", "r²SCAN single point in our DFT code (187 atoms): 820 s on 60 vCPUs (Intel Xeon).", "r²SCAN single point in our DFT code, 3 runs (174 to 220 atoms): 217 to 345 s each on 60 vCPUs (AMD EPYC, Intel Xeon).", "r²SCAN relaxation in our DFT code (174 atoms): 694 s on 16 vCPUs (AMD EPYC)."]}